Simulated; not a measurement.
{"formula": "C8H4Br3N", "space_group": "P2_1/c", "property": "spin–orbit splittings at the band edges", "method": {"name": "r²SCAN with spin–orbit coupling", "program": "dft", "known_error": "In our tests on 11 semiconductors with no atom heavier than tellurium, r²SCAN's split-off energies were typically 5% under the measured ones (in Carrier and Wei, arXiv:cond-mat/0403409), while its gaps are usually too narrow, and its spin splittings have had only one test against measurement (Sakano et al., arXiv:1205.3005)."}, "notes": ["The bands, and so the gap, were made self-consistent with spin–orbit coupling, with no atom moved.", "The crystal has an inversion, which with time reversal keeps every level twofold, so no band's spins are split.", "Coordinates of k are in the reciprocal axes of the conventional cell.", "The remaining notes are on the crystal's structure and ground state.", "In a crystal of molecules, the gap in r²SCAN+rVV10 was typically 35 to 45% narrower than by G₀W₀ in our tests."], "structure": {"cell": {"a": 8.843, "b": 6.018, "c": 16.767, "beta": 91.55}, "sites": [["C", "4e", 0.0417, 0.2277, 0.3112], ["C", "4e", 0.0535, 0.6719, 0.9024], ["C", "4e", 0.0791, 0.0468, 0.6025], ["C", "4e", 0.0834, 0.6527, 0.1479], ["C", "4e", 0.1719, 0.0999, 0.3167], ["C", "4e", 0.1781, 0.5965, 0.8622], ["C", "4e", 0.2246, 0.0679, 0.5694], ["C", "4e", 0.3105, 0.6101, 0.0939], ["H", "4e", 0.0391, 0.12, 0.7768], ["H", "4e", 0.0604, 0.6778, 0.4379], ["H", "4e", 0.2613, 0.6139, 0.6669], ["H", "4e", 0.426, 0.6518, 0.0814], ["N", "4e", 0.2249, 0.7422, 0.1418], ["Br", "4e", 0.2861, 0.1938, 0.0061], ["Br", "4e", 0.3431, 0.1997, 0.2608], ["Br", "4e", 0.361, 0.7572, 0.8754]], "relaxed_in": "r²SCAN+rVV10", "starting_structure": "a measured one from the Crystallography Open Database"}, "values": {"r²SCAN_gap_without_the_coupling_eV": 3.16, "r²SCAN_gap_with_the_coupling_eV": 3.15, "valence_top_at": "near k = (0.31, 0.06, 0.06)", "conduction_bottom_at": "near k = (0.21, 0.5, 0)", "valence_spin_splitting_meV": 0, "valence_spin_splitting_coefficient_α_eV_Å": 0, "conduction_spin_splitting_meV": 0, "conduction_spin_splitting_coefficient_α_eV_Å": 0}, "ground_state": {"method": "r²SCAN+rVV10", "program": "dft", "energy_above_hull_meV_per_atom": 298, "magnetic_order": "none"}, "notes_on_the_results": {"notes": ["Without the coupling, neither edge is a threefold level that lies clear of the other bands, so no split-off energy is given."]}, "run_times": {"this_property": ["r²SCAN single point, 2 runs (64 atoms): 9 s (12 k-points) and 13 s (48 k-points) on 16 vCPUs (AMD EPYC).", "r²SCAN single point with band energies, 3 runs (64 atoms, 12 k-points): from 8 s (bands at 9 k-points) to 23 s (bands at 47 k-points) on 16 vCPUs (AMD EPYC), summing to 49 s.", "r²SCAN+SOC single point with band energies (64 atoms, 12 k-points, with a search for the band edges over many further k-points): 21 s on 16 vCPUs (AMD EPYC).", "Together these used 25 vCPU-minutes."]}}